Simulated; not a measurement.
{"formula": "RbLiCu2Cl4", "space_group": "I222", "property": "spin–orbit splittings at the band edges", "method": {"name": "r²SCAN with spin–orbit coupling", "program": "dft", "known_error": "In our tests on 11 semiconductors with no atom heavier than tellurium, r²SCAN's split-off energies were typically 5% under the measured ones (in Carrier and Wei, arXiv:cond-mat/0403409), while its gaps are usually too narrow, and its spin splittings have had only one test against measurement (Sakano et al., arXiv:1205.3005)."}, "notes": ["The bands, and so the gap, were made self-consistent with spin–orbit coupling, with no atom moved.", "Coordinates of k are in the reciprocal axes of the conventional cell.", "The remaining notes are on the crystal's structure and ground state.", "r²SCAN binds monovalent Cu in halides too weakly against divalent Cu and the metal, by 0.3 to 0.5 eV for each Cu atom in our tests against measurement. So it makes the real CuCl, CuBr and CuI unstable, and halides with less Cu too stable.", "r²SCAN+rVV10 puts Cu's and Ag's filled d levels too high, so such a compound's gap is typically 1 to 2 eV too narrow, and can close."], "values": {"r²SCAN_gap_without_the_coupling_eV": 2.57, "r²SCAN_gap_with_the_coupling_eV": 2.56, "valence_top_at": "near k = (0, 0.01, 0.99)", "conduction_bottom_at": "Γ", "valence_spin_splitting_meV": 1, "valence_spin_splitting_coefficient_α_eV_Å": 0.05, "conduction_spin_splitting_meV": 0, "conduction_spin_splitting_coefficient_α_eV_Å": "under 0.05"}, "structure": {"cell": {"a": 6.345, "b": 7.455, "c": 8.177}, "sites": [["Rb", "2a", 0, 0, 0], ["Li", "2c", 0, 0, 0.5], ["Cu", "4j", 0, 0.5, 0.1564], ["Cl", "8k", 0.229, 0.1699, 0.3306]], "relaxed_in": "r²SCAN+rVV10", "starting_structure": "a calculated one from the Alexandria database"}, "ground_state": {"method": "r²SCAN+rVV10", "program": "dft", "energy_above_hull_meV_per_atom": 41, "magnetic_order": "none"}, "notes_on_the_results": {"notes": ["Without the coupling, neither edge is a threefold level that lies clear of the other bands, so no split-off energy is given.", "Spins at the valence edge: the band's two branches lie within 1 meV of each other. Near the zone-boundary point k = (0, 0, 1) they part by 2αk, with a linear coefficient α of 0.05 eV Å along [0 1 0], under 0.05 along [0 0 1], and next to nothing at right angles to both. The spins point towards the point or away from it, in a radial pattern, one way where k lies along [0 1 0] and the other way where it lies across that. Their component along any one axis makes up at most 81% of their squared length, with each direction of k weighted by its splitting squared. Rashba's pattern makes up 0% of the spins' squared length, with the same weights.", "Spins at the conduction edge: the band's two branches lie within 1 meV of each other. Near Γ they have no splitting that is linear in k, or one with a coefficient under 0.05 eV Å."]}, "run_times": {"this_property": ["r²SCAN single point, 2 runs (8 atoms): 8 s (45 k-points) and 27 s (6×6×6 k-mesh) on 4 vCPUs (Intel Xeon).", "r²SCAN single point with band energies, 2 runs (8 atoms, 45 k-points): 12 s (bands at 8 k-points) and 27 s (bands at 76 k-points) on 4 vCPUs (Intel Xeon).", "r²SCAN+SOC single point with band energies (8 atoms, 45 k-points, with a search for the band edges over many further k-points): 21 s on 16 vCPUs (Intel Xeon).", "Together these used 11 vCPU-minutes."]}}